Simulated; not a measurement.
{"material": "amorphous Ni₇₀Si₃₀", "family": "amorphous metals", "design": {"base": "Ni", "second": "Si", "second_percent": 30, "third": null, "third_percent": 0, "fourth": null, "fourth_percent": 0}, "nominal_atomic_percent": {"Ni": 70.0, "Si": 30.0}, "method": "One cell of this glass, which learned potentials quenched from the melt and DFT then relaxed. One cell's values scatter about the glass's. So fast a quench leaves more disorder than a real glass has, and the composition may really crystallise or unmix. VASP then calculated the cells in r²SCAN at one k-point, without spin. A cell counts as relaxed if no force is over 0.15 eV/Å. For the moduli, our DFT code relaxed the atoms of this cell further, to a tolerance of 0.01 eV/Å, in r²SCAN at one k-point, at VASP's volume and with spin treated as in VASP. No atom moved by more than 0.04 Å. Our DFT code then relaxed the atoms again under each of six strains, at ±1%. A cell gives no moduli if an atom then moves by over 0.15 Å. One k-point is coarse for a metal, so a finer mesh could move the moduli either way. The moduli are Voigt's averages, an upper bound. Neighbours are counted within the mean of their solid-angle shells, and their means are over the atoms. The mean bond length averages each kind of bond's median. The formation energy is from the elements' crystals and molecules, whose runs had their own cutoff and k-meshes, with no correction.", "check_against_measurements": {"summary": "Against measurements on amorphous metals, this method's mean error, and its root-mean-square error in a change, were: density 3% high and 9% (31 cases); Young's modulus 9% low and 17% (58 cases, and 2 with no value). Over amorphous materials of all sorts, they were 1% high and 2% for 50 bond lengths, and 1% high and 13% for 53 coordination numbers. No formation energy or thermal conductivity was compared. Magnetisations were compared almost only for alloys rich in Fe, Co and Ni. The spins start parallel, so a dilute alloy can keep a moment here and really be no ferromagnet, as Co₄₅Y₅₅ did, with 0.12 T. Moduli for which DFT relaxed the atoms under strain, as here, weren't compared with measurements. In those that were, a learned potential proposed how the atoms shift, which relaxes them less fully, and so gives stiffer values. So this record's method is probably further below measured moduli, on average, than that comparison shows.", "properties": {"density": {"bar": "missed, with an error in a change of 9%, against a bar of 5.5% and 80% for predicting no change", "least_change_taken_as_resolved": "10%"}, "Young's modulus": {"bar": "unchecked", "least_change_taken_as_resolved": "22%"}}}, "atoms_in_the_cell": {"Ni": 70, "Si": 30}, "density_g_per_cm3": 7.515, "youngs_modulus_gpa": 112.747, "mean_coordination": 11.76, "mean_bond_length_angstrom": 2.464, "formation_energy_ev_per_atom": -0.382, "bulk_modulus_gpa": 201.754, "shear_modulus_gpa": 40.07, "failures": [], "structure_from_the_learned_potential": {"cubic_cell_side_angstrom": 10.304, "positions_angstrom": {"Ni": [[6.339, 2.271, 6.166], [9.563, 7.2, 0.385], [5.363, 0.789, 8.004], [6.37, 4.201, 0.891], [4.686, 2.091, 4.065], [9.724, 7.834, 4.333], [3.433, 2.18, 8.868], [1.019, 5.764, 3.793], [5.186, 3.608, 7.894], [6.773, 7.066, 6.968], [1.822, 2.868, 6.964], [0.887, 1.335, 5.365], [2.447, 5.365, 5.747], [3.823, 9.055, 3.523], [0.273, 3.802, 5.084], [6.992, 10.095, 5.923], [1.671, 3.581, 2.732], [1.855, 7.934, 4.377], [2.47, 2.026, 0.89], [7.37, 3.209, 8.593], [9.696, 1.026, 9.927], [7.06, 0.884, 9.838], [3.741, 8.831, 8.983], [0.778, 5.531, 1.369], [8.756, 8.137, 6.529], [5.939, 8.237, 10.113], [7.956, 3.216, 2.45], [4.307, 3.184, 1.817], [10.084, 1.496, 7.444], [0.037, 3.051, 1.044], [3.215, 8.255, 6.497], [5.889, 10.162, 3.594], [6.174, 1.638, 1.759], [8.69, 1.825, 5.476], [4.612, 0.292, 0.117], [1.835, 4.089, 9.685], [2.359, 6.541, 8.206], [2.293, 1.277, 3.351], [3.725, 4.871, 3.52], [8.447, 8.227, 2.301], [4.579, 4.012, 5.577], [9.9, 2.105, 3.417], [1.991, 0.028, 9.894], [0.832, 8.943, 6.311], [8.691, 4.914, 0.597], [6.402, 5.723, 9.209], [2.434, 0.421, 7.349], [2.025, 9.433, 1.88], [10.283, 7.229, 8.152], [4.202, 4.45, 9.891], [0.373, 9.934, 3.638], [9.747, 3.418, 9.013], [7.655, 3.893, 4.769], [8.758, 5.835, 5.521], [8.525, 5.41, 8.065], [4.572, 6.108, 6.89], [4.519, 0.096, 5.661], [7.172, 9.372, 8.196], [8.25, 9.179, 0.038], [8.574, 0.771, 1.752], [5.476, 8.227, 5.152], [1.826, 7.652, 0.102], [9.703, 9.564, 8.309], [2.833, 6.964, 2.38], [4.857, 6.239, 1.074], [0.612, 4.925, 7.354], [8.262, 10.026, 3.892], [7.778, 5.737, 2.957], [5.92, 7.805, 2.635], [6.004, 5.862, 4.701]], "Si": [[7.063, 1.732, 3.967], [0.132, 9.275, 0.394], [5.91, 4.099, 3.204], [8.063, 7.477, 8.851], [2.527, 3.172, 4.745], [9.411, 10.119, 5.794], [3.85, 6.827, 4.583], [9.078, 3.589, 6.786], [3.992, 8.466, 1.077], [7.51, 7.662, 4.466], [0.56, 6.683, 5.951], [6.681, 4.781, 6.708], [7.235, 6.66, 0.95], [5.246, 8.857, 7.295], [3.143, 4.479, 7.782], [4.38, 6.681, 9.155], [1.622, 8.756, 8.346], [0.645, 1.005, 1.764], [2.398, 10.03, 5.051], [9.734, 4.422, 2.973], [5.404, 2.487, 9.965], [4.017, 2.051, 6.593], [2.912, 4.917, 1.341], [7.841, 1.154, 7.657], [1.238, 1.972, 9.103], [6.637, 9.717, 1.493], [0.546, 7.637, 2.38], [0.182, 5.523, 9.52], [8.166, 2.665, 0.328], [4.118, 0.699, 2.258]]}}, "structure_relaxed_by_dft": {"cubic_cell_side_angstrom": 10.304, "positions_angstrom": {"Ni": [[6.331, 2.248, 6.171], [9.568, 7.176, 0.341], [5.346, 0.757, 8.005], [6.388, 4.26, 0.919], [4.688, 2.108, 4.098], [9.732, 7.734, 4.275], [3.461, 2.136, 8.92], [1.047, 5.741, 3.807], [5.191, 3.567, 7.914], [6.803, 7.069, 6.896], [1.884, 2.915, 7.007], [0.922, 1.386, 5.377], [2.461, 5.343, 5.76], [3.814, 9.033, 3.506], [0.232, 3.78, 5.101], [6.967, 10.178, 5.953], [1.692, 3.587, 2.753], [1.828, 7.945, 4.331], [2.441, 2.002, 0.94], [7.395, 3.177, 8.601], [9.682, 1.012, 9.951], [7.075, 0.884, 9.851], [3.77, 8.859, 8.92], [0.816, 5.509, 1.356], [8.752, 8.191, 6.437], [5.954, 8.217, 10.146], [7.975, 3.232, 2.485], [4.299, 3.173, 1.837], [10.108, 1.587, 7.445], [0.09, 3.011, 1.047], [3.219, 8.316, 6.403], [5.858, 10.206, 3.574], [6.173, 1.664, 1.765], [8.721, 1.88, 5.465], [4.633, 0.287, 0.111], [1.86, 4.06, 9.66], [2.315, 6.63, 8.014], [2.282, 1.302, 3.348], [3.706, 4.876, 3.546], [8.402, 8.163, 2.267], [4.584, 4.017, 5.624], [9.922, 2.102, 3.408], [2.104, 0.022, 9.933], [0.825, 8.955, 6.299], [8.757, 4.878, 0.664], [6.28, 5.747, 9.116], [2.461, 0.443, 7.356], [1.956, 9.37, 1.903], [10.248, 7.26, 8.13], [4.233, 4.413, 9.918], [0.349, 9.936, 3.706], [9.769, 3.421, 9.052], [7.585, 3.904, 4.807], [8.785, 5.78, 5.616], [8.509, 5.414, 8.217], [4.564, 6.191, 6.905], [4.509, 0.107, 5.645], [7.118, 9.379, 8.209], [8.275, 9.185, 0.024], [8.545, 0.785, 1.802], [5.53, 8.251, 5.086], [1.881, 7.599, 0.03], [9.629, 9.598, 8.249], [2.813, 6.943, 2.371], [4.825, 6.264, 1.05], [0.549, 4.92, 7.329], [8.245, 9.9, 3.959], [7.784, 5.703, 2.971], [5.914, 7.833, 2.589], [5.957, 5.843, 4.697]], "Si": [[7.114, 1.696, 3.949], [0.187, 9.232, 0.29], [5.901, 4.078, 3.205], [8.033, 7.51, 8.816], [2.521, 3.176, 4.777], [9.422, 10.198, 5.854], [3.849, 6.854, 4.58], [9.003, 3.635, 6.827], [3.976, 8.487, 1.089], [7.527, 7.565, 4.436], [0.584, 6.694, 5.94], [6.658, 4.797, 6.751], [7.227, 6.579, 0.918], [5.254, 8.817, 7.231], [3.192, 4.547, 7.832], [4.242, 6.683, 9.2], [1.587, 8.819, 8.351], [0.594, 0.917, 1.765], [2.387, 10.043, 5.021], [9.77, 4.417, 2.958], [5.456, 2.487, 9.983], [4.025, 2.038, 6.611], [2.938, 4.9, 1.338], [7.883, 1.136, 7.685], [1.249, 1.945, 9.141], [6.648, 9.73, 1.49], [0.515, 7.611, 2.324], [0.236, 5.534, 9.498], [8.169, 2.676, 0.361], [4.105, 0.729, 2.241]]}}, "run_times": ["tight r²SCAN relaxation in our DFT code, 6 runs (100 atoms): 15 to 64 s each on 16 vCPUs (AMD EPYC, Intel Xeon).", "r²SCAN relaxations in our DFT code at a strain of each sign, 19 runs (100 atoms): 35 to 211 s each on 16 vCPUs (AMD EPYC, Intel Xeon)."]}